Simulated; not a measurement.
{"property": "adsorption energy beyond DFT", "adsorbate": "SiMe3Cl", "adsorbate_name": "chlorotrimethylsilane", "adsorbate_formula": "C3H9ClSi", "surface": "bare Mo(110)", "series": ["Adsorption of trimethylsilyl compounds, Me3SiX, on bare Mo(110), changing the group X", "Adsorption of the methylchlorosilanes on bare Mo(110), changing the number of Cl", "Adsorption of SiMe3Cl on the close-packed faces of bare metals, changing the metal", "Adsorption of SiMe3Cl on the metals, nitrides and oxides that meet in selective deposition, changing the surface"], "definition": "The energy of the slab with one adsorbate, less those of the relaxed clean slab and the free adsorbate, so that a negative one means binding. It has no zero-point, thermal or spin–orbit term.", "slab": "The slab was cut from the bulk crystal, with 4 atomic layers. The lowest 2 are held at the bulk's places. Its cell has 64 Mo, and one adsorbate on one side, which is 0.89 per nm².", "structures": "A value beyond DFT is from single points on r²SCAN+rVV10's lattice and structures, and not at its own minimum. The structure with the adsorbate is the lowest found in which it stays whole, from poses that learned potentials proposed. Its Cl is bonded to 1 Mo of the surface.", "methods": {"RPA": "Exact exchange and the RPA's correlation on PBEsol's orbitals, with PAW, cutoffs of 570 eV for the orbitals and 200 eV for the response, and the DFT code's own corrections for that cutoff and for the mesh. It takes the whole slab, without spin, in a cell 26 Å high, with a shifted 2×2 mesh, and the free adsorbate in a box. The slab has Fermi–Dirac smearing of 0.1 eV.", "the functionals": "Plane-wave PAW DFT, with a dipole correction and Gaussian smearing of 0.2 eV, extrapolated to none. r²SCAN+rVV10 relaxed the slabs at a cutoff of 570 eV with a Γ-centred 3×3 mesh. rev-vdW-DF2 and vdW-DF2 each relaxed the lowest structure and its references again, with no search of its own (so a looser form may be lower in it) and with the slab scaled to its own lattice, at 510 eV (570 for vdW-DF2). The free adsorbate is in a box, at Γ with 0.01 eV of smearing, relaxed from a conformer that the learned potential OrbMol chose. The DFT code's cutoffs are the middle of a smooth edge, and its single points have its search for lower electronic states. The slab's runs have no spin."}, "known_errors": {"beyond DFT": "This sort of face and adsorbate is unchecked against measurements. Against 16 measured energies of NH₃ and small organic molecules on Cu, Ag, Au and Pt, RPA erred by 0.12 eV (18%) on average, and missed our marks for changes between like cases; r²SCAN+rVV10 erred by 0.22 eV (31%) in the same cases. In tests of convergence alone, a finer mesh or a higher response cutoff moved the RPA by 0.01 eV (1%) on average.", "the functionals": "Against 16 measured energies of NH₃ and small organic molecules on Cu, Ag, Au and Pt, r²SCAN+rVV10 failed our check. It missed them by 0.22 eV on average (31% of their mean), always binding too strongly, and changes between like cases by 0.22 eV (42%). The other methods' errors in the energies were 11% in rev-vdW-DF2, 34% in vdW-DF2 and 55% in RPBE (4 cases). None of those adsorbates had Cl or Si. Against the RPA on its own structures, on Cu, Ru, Mo and TiN, r²SCAN+rVV10 bound molecules more strongly by 0.42 eV on average (44%, in 38 cases), and atoms and radicals by 0.45 eV (12%, in 17). rev-vdW-DF2 did so by 21% and 13%. In 70 random cases, two searches that were at least as thorough as this one differed by over 0.05 eV in five (by up to 1.2 eV, or about 50%), and in a sixth only one of them found a minimum with the molecule whole. So a lower structure is missed in a few per cent or more. In 25 cases, 1.3 to 2 times the area moved the energy by 0.02 eV on average (1%), and 0.19 at most. On ten metallic faces two more held layers moved CO's and O's energies by 0.06 eV on average (2%), and by 0.13 at most."}, "notes": ["In r²SCAN+rVV10 the search also met a lower product of a reaction, so the whole adsorbate is at best metastable."], "adsorption_energy_eV": {"RPA": -0.51, "r²SCAN+rVV10": -0.8, "rev-vdW-DF2": -0.69, "vdW-DF2": -0.48}, "agreement": "All the methods agree on the sign.", "structure": {"about": "In Å, from the slab's nearest atom, with z along the outward normal.", "cell_ang": [[10.891, 0.0, 0.0], [-3.63, 10.268, 0.0], [0.0, 0.0, 28.0]], "adsorbate": ["Si 0.55 1.87 3.99", "C 1.35 1.96 5.66", "H 0.67 1.58 6.43", "H 2.26 1.36 5.70", "H 1.62 2.99 5.92", "C 0.25 0.12 3.46", "H -0.28 -0.43 4.25", "H -0.41 0.09 2.57", "H 1.17 -0.42 3.22", "C -0.94 2.95 3.85", "H -1.36 2.93 2.83", "H -1.72 2.60 4.53", "H -0.71 3.99 4.09", "Cl 2.05 2.71 2.72"], "nearest_atoms_of_the_slab": ["Mo 0.00 0.00 0.00", "Mo 1.82 2.58 0.08", "Mo -0.92 2.58 -0.03", "Mo -2.73 0.01 -0.01", "Mo -1.81 5.15 -0.01", "Mo 2.74 0.00 -0.03", "Mo -3.62 2.58 -0.01", "Mo 4.56 2.58 -0.02", "Mo 0.91 5.16 -0.02", "Mo 0.92 -2.56 -0.01"]}, "run_times": ["the RPA on PBEsol's orbitals, in the DFT code, 2 runs (64 to 78 atoms): 246 to 265 s each on one H200.", "the RPA on PBEsol's orbitals, for the free adsorbate, in the DFT code (14 atoms): 30 s on one H200."]}